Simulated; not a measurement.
{"formula": "CsBePuSe3", "space_group": "P2_1/m", "property": "refractive index and optical absorption", "method": {"name": "r²SCAN+rVV10 by independent particles, moved to HSE06's gap, without excitons, local fields, phonons or spin–orbit coupling", "program": "dft", "known_error": "We have no test on magnets, and in our tests on 54 other crystals with direct gaps over 1.2 eV, it missed the refractive index measured below the gap by 3% on average."}, "notes": ["Spin–orbit coupling, which is left out, splits a partly filled f shell, and may change the gap and this spectrum markedly.", "The onsets share the error of HSE06's gap. We have no test on such magnets, and in our tests on four magnetic dioxides of actinides HSE06 missed the measured gap by 0.3 eV on average.", "Coordinates of k are in the reciprocal axes of the conventional cell.", "The remaining notes are on the crystal's structure and ground state.", "A partly filled 5f shell has several states in r²SCAN, and a calculation can end in one that is up to 0.1 eV per atom above the lowest, with another gap and another ranking of the magnetic orders.", "r²SCAN puts the filled 5f levels of plutonium too high and the empty ones too low, so the real gap may be much wider than r²SCAN's.", "r²SCAN+rVV10 can choose the wrong magnetic order, or give one to a crystal that really has none."], "caution": "Some of these results are doubtful; see the notes after them.", "values": {"refractive_index_at_long_wavelengths": 2.19, "electronic_permittivity": 4.79, "refractive_index_at_589_nm": 2.41, "refractive_index_at_589_nm_by_polarisation": {"at 26° from c": 2.13, "at 46° from a": 2.44, "along b": 2.63}, "birefringence_at_long_wavelengths": 0.227, "birefringence_at_589_nm": 0.499, "abbe_number": null, "onset_of_direct_absorption_at_1_per_μm_eV": 2.16, "onset_above_band_gap_eV": 0.01, "onset_of_direct_absorption_at_10_per_μm_eV": 2.35, "direct_absorption_at_589_nm_per_μm": 0, "efficiency_of_an_ideal_solar_cell_0.5_μm_thick_by_direct_absorption_percent": 17.9}, "structure": {"cell": {"a": 9.922, "b": 4.078, "c": 9.732, "beta": 110.13}, "sites": [["Cs", "2e", 0.2072, 0.25, 0.2422], ["Be", "2e", 0.0738, 0.25, 0.6088], ["Pu", "2e", 0.6701, 0.25, 0.1488], ["Se", "2e", 0.1177, 0.25, 0.8447], ["Se", "2e", 0.5291, 0.25, 0.8342], ["Se", "2e", 0.8415, 0.25, 0.4669]], "relaxed_in": "r²SCAN+rVV10", "starting_structure": "a calculated one from the Alexandria database"}, "ground_state": {"method": "r²SCAN+rVV10", "program": "dft", "energy_above_hull_meV_per_atom": 52, "magnetic_order": "ferromagnetic", "kind_of_order_is_decided_in_this_method": false}, "notes_on_the_results": {"notes": ["Every transition is moved up by 1.38 eV, which makes the least direct gap 2.15 eV, as in HSE06. That is also its band gap.", "The transition across r²SCAN+rVV10's least direct gap, at a point near k = (0.03, 0.44, −0.5), is forbidden or nearly so: its Kane energy 2|p|²/m is under 0.01 eV. The first transition at that point whose mean Kane energy is 1 eV or more lies 1.62 eV higher.", "Some polarisation reaches 1 per μm at 2.15 eV, and at 2.82 eV all of them do, a spread of 0.67 eV. The first polarisation lies at 50° from a and the last at 24° from c, 84° apart. In between, the strongest absorption falls back to 1.4 per μm, at 2.28 eV.", "Up to 9 eV, the mean ε₂, smoothed by 0.1 eV, has peaks of 1.4 at 2.4 eV, 2.5 at 4.2 eV, 5.6 at 7.1 eV and 7.9 at 8.5 eV.", "The mean index doesn't rise from 656 nm to 486, where it is 2.32 and 2.27, so it has no Abbe number.", "Sunlight (AM1.5G) offers 11.5 mA/cm² above the band gap of 2.15 eV, of which a film 500 nm thick on a mirror, with no reflection at its front, absorbs 10.5. With only the radiative loss of a perfect absorber with that gap, a film's efficiency would be 17.9%. That is as uncertain as the absorption near the edge.", "The shift exceeds the gap that it corrects, so the strength of the absorption near the edge is uncertain. Where that absorption is strong, the index is uncertain too, even at long wavelengths. In a magnet one shift for all transitions is crude, and those within an ion's own shell, which colour many such crystals, are missing. With Pu, spin–orbit coupling could lower the edge by anything from almost nothing to about 1.2 eV, and no value from this spectrum is corrected for that. If p, d or f levels of Pu form a band edge, spin–orbit coupling mixes them, which can brighten a weak or forbidden transition, though not one that parity forbids, and can shrink the spread between polarisations. r²SCAN+rVV10 misplaces the f levels of Pu, so the transitions from or to them are unreliable.", "The remaining notes are on the crystal's structure and ground state.", "The ground state's moments on plutonium are the spins alone, without the orbital moments that spin–orbit coupling brings. The real moments on plutonium, and their order, may be quite different, or they may vanish.", "The magnetic order is undecided, since the lowest states are too close to rank with confidence."]}, "run_times": {"this_property": ["HSE06 single point with band energies, 2 runs (12 atoms, 30 k-points, bands at 10 k-points, spin-polarised): 6.2 to 20 min each on 16 vCPUs.", "PBEsol+U single point, 2 runs (12 atoms, 12 k-points, spin-polarised): 20 to 43 s each on 4 vCPUs (Intel Xeon).", "PBEsol+U search for the lowest filling of the orbitals (12 atoms, 12 k-points, spin-polarised, light settings): 1.9 min on 4 vCPUs (Intel Xeon).", "r²SCAN+rVV10 single point with independent-particle optics, 2 runs (12 atoms, 120 k-points, spin-polarised): 1.9 min (1 k-point for the optics, 44 empty bands) and 18 min (89 empty bands, k·p interpolation between the k-points) on 16 vCPUs (Intel Xeon).", "Together these used 12 vCPU-hours."]}}